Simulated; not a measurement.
{"formula": "Mg2ZnTe3", "space_group": "Cc", "property": "point defect", "of": {"defect": "Te on Zn's site"}, "method": {"name": "HSE06 supercell at one k-point, with the atoms held where r²SCAN+rVV10 left them after a search in PBEsol, and corrected for its size", "program": "VASP 6.6.1, with our DFT code for the band gap and the permittivities, and pydefect 0.10.1 for the correction", "known_error": "This sort of defect wasn't checked systematically, but donors' levels deeper than 0.1 eV were 0.3 eV from measured ones on average, and anion vacancies' 0.5 eV."}, "notes": ["Charges from +4 to −2 were calculated, in a supercell of 48 atoms whose images lie 11.8 Å apart. There, at one mean-value k-point, away from Γ, VASP relaxed 29 defect structures with PBEsol, and then, with r²SCAN+rVV10, the best at each charge that the defect held. A relaxation stops, often at its first step in the second functional, once it is predicted to gain under 4 meV more in the first or 8 meV in the second, and that gain is counted. One that runs out of steps may have up to 50 meV left. The size correction (after Kumagai and Oba) uses a static permittivity of 8.2.", "Only the nearest neighbours are listed, so longer bonds may be left out.", "The remaining notes are on the crystal's structure and ground state.", "The gap in r²SCAN+rVV10 is typically 20 to 30% too narrow, by our tests.", "With spin–orbit coupling a gap in r²SCAN+rVV10 is usually too narrow, so it needn't be nearer the real one than the gap without."], "caution": "Some of these results are doubtful; see the notes after them.", "structure": {"cell": {"a": 7.737, "b": 13.444, "c": 7.714, "beta": 109.17}, "sites": [["Mg", "4a", 0, 0.0841, 0], ["Mg", "4a", 0.0006, 0.253, 0.5006], ["Zn", "4a", 0.0012, 0.4199, 0.0014], ["Te", "4a", 0.3633, 0.4159, 0.1189], ["Te", "4a", 0.3799, 0.2421, 0.6199], ["Te", "4a", 0.3824, 0.077, 0.1364]], "relaxed_in": "r²SCAN+rVV10", "starting_structure": "a calculated one from the Alexandria database"}, "values": {"host_band_gap_eV": 2.93, "stable_charges": [2, 1, 0, -2], "further_charges_may_be_stable": true, "transition_levels": [{"charges": "+2/+1", "above_valence_band_eV": 0.32, "below_conduction_band_eV": 2.61}, {"charges": "+1/0", "above_valence_band_eV": 0.73, "below_conduction_band_eV": 2.2}, {"charges": "0/-2", "above_valence_band_eV": 1.79, "below_conduction_band_eV": 1.14}]}, "ground_state": {"method": "r²SCAN+rVV10", "program": "our DFT code", "energy_above_hull_meV_per_atom": 14, "magnetic_order": "none"}, "notes_on_the_results": {"notes": ["VASP then ran HSE06 on five of the defect's structures and on the perfect cell, with the atoms held. Those are the states that were stable in r²SCAN or might become so, and the hybrid hasn't tested any other charge. The valence-band top is the perfect cell's highest level, moved by r²SCAN's step from its k-point to the true top, and the gap of 2.9 eV is HSE06's by our DFT code. These values leave out spin–orbit coupling, which narrows the ground state's gap by 0.25 eV.", "As the Fermi level rises through the gap, the defect's charge goes from +2 to +1, then 0, then −2. (+2/+1) lies 0.32 eV above the valence-band top and 2.61 eV below the conduction-band bottom. (+1/0) lies 0.73 eV above the valence-band top and 2.20 eV below the conduction-band bottom. (0/−2) lies 1.79 eV above the valence-band top and 1.14 eV below the conduction-band bottom. It takes more than one electron at once, but there the charge −1 lies 0.03 eV higher, so near that a negative U isn't shown.", "Counting from the valence-band top, the study from r²SCAN+rVV10's energies, in the same gap, has (+2/+1) at 0.30 eV; (+1/0) at 0.80 eV; (0/−1) at 1.73 eV; (−1/−2) at 1.80 eV.", "At a charge of +2, it has 4 Te at 2.93 to 2.99 Å, where Zn had 4 Te at 2.65 Å. At a charge of +1, with one unpaired electron and 89% of the atoms' spin on two Te, it has 4 Te at 2.92 to 3.32 Å, where Zn had 4 Te at 2.65 Å, and lies 0.7 Å off the site. At a charge of 0, it has 3 Te at 2.91 to 2.99 Å, where Zn had 4 Te at 2.65 Å (of which 1 Te is now 3.66 Å away), and lies 1.1 Å off the site. At a charge of −2, it has 2 Te at 2.81 to 3.15 Å and 2 Mg at 2.83 to 2.86 Å, where Zn had 4 Te at 2.65 Å (of which 2 Te are now 3.83 to 3.88 Å away), and lies 1.8 Å off the site, and one Te atom has moved 1.3 Å away from the defect's site.", "HSE06 often makes so wide a gap too narrow, by a few tenths of an eV or, in the widest, by over 2 eV, so levels may lie further from one edge or both than is given, and one just inside the true gap may be missed."]}, "run_times": {"this_property": ["Our DFT code, r²SCAN single point, 2 runs (12 atoms): 28 s (3×3×3 k-mesh) and 40 s (5×5×5 k-mesh) on 4 vCPUs.", "Our DFT code, r²SCAN single point with band energies, 3 runs (12 atoms): from 17 s (4×4×4 k-mesh, bands at 4 k-points) to 2.6 min (3×3×3 k-mesh, bands at 80 k-points) on 4 vCPUs, summing to 3.2 min.", "Our DFT code, HSE06 single point with band energies (12 atoms, 3×3×3 k-mesh, bands at 3 k-points): 75 s on 16 vCPUs (AMD EPYC).", "Our DFT code, r²SCAN DFPT Γ-point phonons, permittivity and Born charges with their ground state (12 atoms, 36 k-points, further k-points of its own for the field's response): 8.8 min on 4 vCPUs (Intel Xeon Platinum 8259CL).", "pydefect, finite-size charge corrections, 31 runs: 2 to 4 s each on 4 vCPUs, summing to 75 s.", "Its runs, timed or not, include those on the perfect crystal, and the semilocal search for the defect's structures."]}}